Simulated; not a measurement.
{"formula": "LuNiAl4", "space_group": "Cmcm", "property": "Bader charges", "method": {"name": "r²SCAN, with Bader's analysis of the density", "program": "our DFT code", "known_error": "In our tests on over 100 crystals, our DFT code's and VASP's mean charges of an element differed by 0.01 e in the median, and by about 0.3 e at most, in perchlorates, where our DFT code's match a calculation with all the electrons."}, "notes": ["Sites are numbered by element in the order of the structure's list, and are given only where an element's atoms differ by 0.05 e or more.", "A Bader charge is not an oxidation state: in a salt it's usually smaller, and in an alloy it also counts how the atoms share the space.", "Our own script averages the atoms' charges, and gives any maximum of the density on a bond between two like atoms of a non-metal or metalloid to those atoms.", "Electrons between the atoms, as in an electride, count as an atom's unless the density has a maximum there."], "structure": {"cell": {"a": 3.997, "b": 15.084, "c": 6.572}, "sites": [["Lu", "4c", 0, 0.3797, 0.25], ["Ni", "4c", 0, 0.7274, 0.25], ["Al", "4a", 0, 0, 0], ["Al", "4c", 0, 0.575, 0.25], ["Al", "8f", 0, 0.1879, 0.0529]], "relaxed_in": "r²SCAN", "starting_structure": "a calculated one from the Materials Project"}, "values": {"mean_charges_e": {"Lu": 1.47, "Ni": -3.79, "Al": 0.58}, "charges_of_unlike_sites_e": {"Al1": -0.41, "Al2": 0.32, "Al3": 1.21}, "mean_basin_volumes_Å3": {"Lu": 15.4, "Ni": 27.6, "Al": 14.0}}, "ground_state": {"method": "r²SCAN", "program": "our DFT code", "energy_above_hull_meV_per_atom": 8, "magnetic_order": "none"}, "run_times": {"this_property": ["Our DFT code, r²SCAN single point with Bader charges (12 atoms, 480 k-points): 15 s on 16 vCPUs (AMD EPYC)."]}}